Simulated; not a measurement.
{"formula": "Fe3O3(PO4)", "space_group": "R3m", "property": "magnetocrystalline anisotropy and orbital moments", "method": {"name": "r²SCAN with spin–orbit coupling, in the projected form, by second variation, without the spins' canting", "program": "dft", "known_error": "On insulators with first-row d³ or high-spin d⁵ ions in our tests, it missed the measured anisotropy by up to 0.35 meV per magnetic atom. On eight of those in the DFT code, second variation missed by up to 0.13 meV, which was half of that crystal's measured value, and gave the wrong sign for one with a tiny anisotropy. r²SCAN has no unique form for spins that can tilt. On 60 random magnets with small cells, in the DFT code but with older PAW data and coarser k-meshes, the spin–orbit part in its multicollinear form, which we trust less, differed from the projected form's by a median of 21%, and had the other sign for 6."}, "notes": ["The anisotropy is for 0 K, and includes the dipolar energy. We haven't tested the orbital moments against measurements.", "An element's sites are numbered as they come in the structure.", "The remaining notes are on the crystal's structure and ground state.", "In our tests on oxides, the gap in r²SCAN with a U missed measured ones by 0.5 eV on average, and was about as often too wide as too narrow.", "r²SCAN+U can choose the wrong magnetic order, or give one to a crystal that really has none."], "caution": "Some of these results are doubtful; see the notes after them.", "values": {"anisotropy_constant_MJ_per_m3": -0.15, "anisotropy_energy_meV_per_magnetic_atom": -0.04, "easy_plane_at_right_angles_to": "c", "direction_is_clear_of_the_known_error": false, "orbital_moments_μB": {"spins along c": {"Fe": 0.015, "O2": 0.003}, "spins along a": {"Fe": 0.015, "O2": 0.0}}}, "structure": {"cell": {"a": 8.03, "c": 6.871}, "sites": [["Fe", "9b", 0.1298, 0.8702, 0], ["P", "3a", 0, 0, 0.5922], ["O", "3a", 0, 0, 0.8223], ["O", "9b", 0.2066, 0.7934, 0.7745], ["O", "9b", 0.2283, 0.7717, 0.1966]], "relaxed_in": "r²SCAN+U (U = 2.5 eV on Fe)", "starting_structure": "a measured one from the Crystallography Open Database"}, "ground_state": {"method": "r²SCAN+U", "program": "dft", "energy_above_hull_meV_per_atom": 6, "magnetic_order": "antiferromagnetic"}, "notes_on_the_results": {"notes": ["In the calculated order, spins are parallel out to 3.13 Å, and opposed in all of the Fe–Fe pairs at 3.38 Å. The real crystal's pattern can be another.", "Spin–orbit coupling is added to the collinear state by second variation. In r²SCAN the spin moments within atomic spheres are Fe ±3.73, O1 ±0.14, O2 ±0.12, O3 ±0.11 μB. This calculation leaves out the U, so its moments and gap differ from the ground state's. Without spin–orbit coupling, and on a rough k-mesh, the gap is about 1.9 eV.", "The spins come out lying in the plane at right angles to c. Along c they cost 0.040 meV per magnetic atom more, so K = −0.151 MJ/m³. K is less than semilocal functionals usually miss by in an insulator, so which direction is easier isn't settled.", "In meV per magnetic atom, the energy along a less that along c is made of +0.013 from spin–orbit coupling in second variation and −0.053 from the dipolar fields between the atoms (without a sample's shape). Half the change in each element's spin–orbit energy is Fe +0.023, P +0.000, O −0.010. That splits what two elements cause together equally between them, and would add up to the first part if second order were exact.", "Orbital moments are means over a site's atoms, projected on orthogonalised (Löwdin) atomic orbitals, in second variation, and positive where parallel to the atom's spin.", "The dipolar part is summed over the spin density of the run without spin–orbit coupling. It leaves out each atom's field on itself, taking an atom to be all the points that lie nearest to it. With touching spheres as the atoms, it would be −0.058 meV per magnetic atom, in place of −0.053.", "In its projected form, r²SCAN sees the spin density only along the direction that is being tested, so a tilt of the spins away from that direction has no exchange field. Symmetry lets the spins cant when they lie along some of these directions. The projected form leaves out the energy of that canting, which can exceed the whole anisotropy, and reverse its sign. Second variation in the multicollinear form, which includes canting but can also give an ion a false anisotropy, above all one of spin ½, would make the whole energy along a less that along c −0.021 meV per magnetic atom, in place of −0.040.", "The finest k-mesh has 400 points, with a smearing of 0.05 eV. The directions are compared by their free energies at that smearing. The PAW data and the cutoff, of 594 eV, are the defaults of the DFT code."]}, "run_times": {"this_property": ["r²SCAN single point (22 atoms, 50 k-points, spin-polarised): 14 s on 4 vCPUs (Intel Xeon).", "NumPy and SciPy, dipolar sum over the spin density: 12 s on 4 vCPUs (Intel Xeon).", "r²SCAN single point with force-theorem magnetic anisotropy, continued from the converged state, 3 runs (22 atoms, 50 k-points, spin-polarised): from 72 s to 5.2 min (400-point k-mesh for the non-self-consistent bands) on 4 vCPUs (Intel Xeon), summing to 9.4 min.", "Together these used 39 vCPU-minutes."]}}